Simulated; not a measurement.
{"formula": "Li4PmHo3Te8", "space_group": "R-3m", "property": "effective masses", "method": {"name": "r²SCAN+rVV10 without spin–orbit coupling or phonons, as the bare bands' conductivity masses, averaged over each edge's carriers at 300 K", "program": "Our DFT code and BoltzTraP2 26.3.1", "known_error": "We have no test with 4f electrons in the core, and in our tests against HSE06 with spin–orbit coupling, r²SCAN's mean masses were 8% off for the electrons of 12 semiconductors and 13% off for the holes of nine, which were mostly too light."}, "notes": ["A carrier's mass is the harmonic mean over directions.", "The distance to the next band is the least at one k-point, among the states within 0.1 eV of the edge.", "Spin–orbit coupling on its heavy atoms can change the masses markedly.", "Real 4f levels, which are left out, can lie within the gap, and then take the place of a band edge.", "The calculated cell is nearly 4 copies of a smaller one. That folds the bands, so the next band can be the same one, brought from another wavevector.", "The remaining notes are on the crystal's structure and ground state.", "Pm and Ho are calculated as trivalent, with their 4f electrons held in the core, so those moments and levels are left out. Their PAW files are pslibrary's, regenerated with an added f projector that was set by agreement with VASP.", "Without spin–orbit coupling, a narrow gap in r²SCAN+rVV10 of a compound of Sb, Te, Hg or Tl can be too wide as well as too narrow.", "With spin–orbit coupling a gap in r²SCAN+rVV10 is usually too narrow, so it needn't be nearer the real one than the gap without.", "The ground state's values with spin–orbit coupling are our DFT code's without it, plus the changes that VASP finds in r²SCAN, since our DFT code can't add it with our PAW files that hold 4f electrons in the core."], "caution": "The crystal's structure or ground state is in some doubt; see the notes after the results.", "values": {"electron_mass_mₑ": 0.42, "electron_masses_by_direction_mₑ": {"in the ab plane": 0.38, "along c": 0.52}, "electron_density_of_states_mass_mₑ": 0.93, "effective_density_of_conduction_states_at_300_K_per_cm3": 2.3e+19, "distance_to_the_next_conduction_band_eV": 0.0, "hole_mass_mₑ": 0.57, "hole_masses_by_direction_mₑ": {"in the ab plane": 1.1, "along c": 0.29}, "hole_density_of_states_mass_mₑ": 1.5, "effective_density_of_valence_states_at_300_K_per_cm3": 4.8e+19, "distance_to_the_next_valence_band_eV": 0.0}, "structure": {"cell": {"a": 8.657, "c": 21.054}, "sites": [["Li", "3a", 0, 0, 0], ["Li", "9e", 0.5, 0, 0], ["Pm", "3b", 0, 0, 0.5], ["Ho", "9d", 0.5, 0, 0.5], ["Te", "6c", 0, 0, 0.2508], ["Te", "18h", 0.1634, 0.8366, 0.0813]], "relaxed_in": "r²SCAN+rVV10", "starting_structure": "a calculated one from the Alexandria database"}, "ground_state": {"method": "r²SCAN+rVV10", "program": "our DFT code", "energy_above_hull_meV_per_atom": 0, "magnetic_order_without_4f_moments": "none"}, "notes_on_the_results": {"notes": ["Two bands meet at the conduction bottom, to within 5 meV.", "The remaining notes are on the crystal's structure and ground state.", "The ground state's band edges weren't searched for again with spin–orbit coupling, so its gap with that may be too wide."]}, "run_times": {"this_property": ["Our DFT code, r²SCAN+rVV10 single point with band energies, 6 runs (16 atoms, 3×3×3 k-mesh): from 4 s (bands at 19 k-points) to 75 s (bands at 320 k-points) on 16 vCPUs, summing to 4.2 min.", "Our DFT code, r²SCAN+rVV10 single point with band energies (16 atoms, 3×3×3 k-mesh, bands at 1 k-point): 14 s on 4 vCPUs (Intel Xeon).", "BoltzTraP2, band interpolation and Boltzmann transport (16 atoms, 6 bands, 602 irreducible k-points): 10 s on 4 vCPUs (Intel Xeon).", "Together these used 69 vCPU-minutes."]}}